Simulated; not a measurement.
{"film": "amorphous In–Zn oxide (In:Zn = 5:1)", "defect": "one added H", "method": "Plane-wave PAW DFT in VASP 6.6.1, with the potentials In_d, Ga_d_GW, Zn, O and H, at 450 eV, in a periodic amorphous cell of about 72 metal atoms, made self-consistent at the one k-point (¼, ¼, ¼). Each run begins with a rough one in PBEsol, which in a charged cell gives a BRMIX warning, as it starts from neutral atoms. Every run is a single point at a structure that r²SCAN relaxed in our DFT code, in a cell that a learned potential had quenched. A defect's structure is a minimum from a search about one site. It needn't be the lowest there, nor its charge the stable one. The cell has one defect for about 100 O, and a uniform background cancels any charge. Its O are matched to the perfect film's by the least movement, which also names any vacant site, and a distance from the defect is from the nearest of that site and its H. r²SCAN and LAK are meta-GGAs, and HSE06 is a screened hybrid. A quadrupole coupling, as NMR sees it, is C_Q = eQV_zz/h, where V_zz is the largest principal value in size of the electric field gradient at the nucleus, with the atoms at rest and no spin. η is that tensor's asymmetry, from 0 to 1, and near 1 the sign of C_Q means little. Q is 2.85783 for ²H, −25.58 for ¹⁷O, 772 for ¹¹⁵In, 107 for ⁷¹Ga and 122 for ⁶⁷Zn, in mb (Pyykkö, Mol. Phys. 116, 1328, 2018), the last good to 8%. The cores are frozen, so their polarisation is left out. The atoms described are any H, any hydroxyl's O, the nearest metal to any H on metal and, where electrons are trapped, the nearby metal or pair of metals whose spheres gain most s electrons in r²SCAN. Beside an H, those must also match the metals that hold the electrons in our DFT code. If that leaves no O or no metal, the most changed one is added, which is that within 4 Å whose 1s level the defect moves most, up or down. In, Ga and Zn count as bonded to O within 2.65, 2.35 and 2.5 Å, and to H within 2.45, 2.2 and 2.25, and H to O within 1.3.", "film's_making": "The film is modelled by 7 cubic, periodic and stoichiometric cells of 174 atoms, with no surface and no hydrogen of their own. A learned potential cooled each from a melt, at 30 K/ps from 1,900 to 700 K, at no pressure. Most compositions were cooled more slowly, but those like this one then tend to crystallise. 1 more of this film's cells was dropped for beginning to crystallise. r²SCAN relaxed the cells to zero pressure, though a cube keeps a shear stress of about 1 GPa, and aged them: it put a vacancy (neutral, and +2) or a proton at each O, or a hydride beside each metal atom, relaxed, undid that and relaxed again, and kept any form that was over 0.04 eV lower with no O–O or metal–metal bond. A wider search can still find lower ones. A sputtered or ALD film isn't made so, and its structure may differ.", "known_errors": "Against PySCF's r²SCAN with all electrons in 11 small molecules, the gradients at In, Ga and Zn were on average 10 to 12% too small with the usual potentials, and 2 to 4% with semicore ones, which free the next s and p shells. With either they were about 4% too small at O, and 3% too large at H. In four cells of amorphous InGaZnO₄, semicore potentials raised In's by 10%, Ga's by 9% and Zn's by 4%. No value here is corrected for that. In five defects' cells with the usual potentials, a cutoff of 600 eV or four k-points moved an element's in r²SCAN by under 1% on average. No larger cell was tried, and no second code has repeated a film.", "lab_check": "Against seven measured couplings of Zn, Ga and O in crystalline oxides and hydroxides, r²SCAN's median miss was 20%, which misses our bar of 15%, LAK's 20% and HSE06's 18%. r²SCAN's were 20 to 26% too small at three Ga, 43% at the one Zn, and up to 17% too large at three O. With semicore potentials, which we tried afterwards, its median miss was 18%. We found none at In or H, or in a film.", "series": "Quadrupole couplings: added H atoms in amorphous In–Zn oxide (In:Zn = 5:1)", "cell": {"name": "cell 5, site 156", "atoms_with_no_defect": "In60 Zn12 O102", "side_Å": 13.24, "film's_density_g/cm³": 6.63}, "charge": "+1", "hydrogen_is": "a hydroxyl", "atoms_within_4_Å_of_the_defect_or_described_below,_by_their_numbers_in_this_cell,_xyz_in_Å": "H 174: 0.00 0.00 0.00; O 123: -0.15 0.71 0.66; O 124: -0.21 -1.55 -1.17; In 43: -1.58 -0.10 2.06; O 171: 1.95 1.01 -1.56; In 25: 2.26 -1.02 -1.24; In 26: 1.40 2.26 1.10; In 40: -1.60 2.37 -0.37; O 156: 2.16 -2.04 0.51; In 9: -1.53 -0.70 -2.58; O 136: -0.01 -1.22 2.89; O 86: -2.37 1.04 -1.79; O 119: 0.32 3.11 -0.45; O 87: -2.89 1.13 0.89; In 46: -1.74 -2.77 -0.14; In 55: 1.98 -1.11 2.41; O 110: -2.54 -1.81 1.49; O 78: 2.83 0.85 1.81; O 118: -3.20 -1.65 -1.32; In 49: 1.09 1.71 -3.28", "nuclei": [{"nucleus": "²H of atom 174", "is": "a hydroxyl's H", "neighbours_(and_how_many_O_each_metal_has)": "nearest O at 0.983 and 1.95 Å; its O has In at 2.15 Å (5 O), In at 2.23 Å (5 O), In at 2.44 Å (6 O)", "C_Q_MHz": {"r²SCAN": 0.244, "LAK": 0.243, "HSE06": 0.245}, "η": {"r²SCAN": 0.04, "LAK": 0.04, "HSE06": 0.03}}, {"nucleus": "¹⁷O of atom 123", "is": "a hydroxyl's O", "neighbours_(and_how_many_O_each_metal_has)": "In at 2.15 Å (5 O), In at 2.23 Å (5 O), In at 2.44 Å (6 O); H at 0.983 Å", "from_the_defect_Å": 0.98, "in_the_perfect_film": "In at 2.04 Å (5 O), In at 2.08 Å (5 O), In at 2.20 Å (6 O)", "moved_from_there_Å": 0.25, "in_the_perfect_film_in_r²SCAN": {"C_Q_MHz": 2.93, "η": 0.81}, "C_Q_MHz": {"r²SCAN": -5.94, "LAK": -6.22, "HSE06": -5.93}, "η": {"r²SCAN": 0.47, "LAK": 0.41, "HSE06": 0.51}}, {"nucleus": "¹¹⁵In of atom 43", "is": "the most changed metal within 4 Å", "neighbours": "O at 2.04, 2.10, 2.12, 2.13 and 2.15 Å; nearest metal In at 3.19 Å", "from_the_defect_Å": 2.6, "in_the_perfect_film": "O at 2.04, 2.06, 2.12, 2.15 and 2.18 Å; nearest metal In at 3.21 Å", "moved_from_there_Å": 0.11, "in_the_perfect_film_in_r²SCAN": {"C_Q_MHz": 167, "η": 0.53}, "C_Q_MHz": {"r²SCAN": -140, "LAK": -139, "HSE06": -148}, "η": {"r²SCAN": 0.88, "LAK": 0.89, "HSE06": 0.88}}], "other_atoms_within_4_Å": {"columns": "the atom (and its neighbours), its distance from the defect in Å, C_Q in MHz in the perfect film in r²SCAN, the same here in r²SCAN, LAK and HSE06, and η here in r²SCAN", "rows": ["O 124 (In4) 1.95 2.64 1.80 1.66 1.91 0.23", "O 171 (In3) 2.70 4.42 3.75 3.49 3.96 0.56", "In 25 (5 O) 2.77 -318 316 312 334 0.74", "In 26 (5 O) 2.87 242 -255 -254 -272 0.80", "In 40 (6 O) 2.89 -146 206 206 214 0.81", "O 156 (In3) 3.01 5.45 5.59 5.16 5.90 0.46", "In 9 (6 O) 3.08 199 199 198 209 0.81", "O 136 (In3) 3.14 -4.67 4.74 4.26 5.11 0.94", "O 86 (In4) 3.15 2.62 2.47 2.34 2.57 0.22", "O 119 (In3) 3.16 5.16 5.35 4.99 5.66 0.18", "O 87 (In4) 3.23 2.46 1.90 1.84 1.91 0.76", "In 46 (5 O) 3.28 336 322 317 338 0.39", "In 55 (5 O) 3.31 132 100 99 105 0.47", "O 110 (In3) 3.46 5.30 5.14 4.72 5.45 0.14", "O 78 (In4) 3.46 -2.74 -3.43 -3.22 -3.62 0.84", "O 118 (In3Zn) 3.83 -2.02 -1.95 -1.80 -2.11 0.69", "In 49 (4 O) 3.85 284 271 268 287 0.58"]}, "run_times": ["r²SCAN ground state, with core levels and field gradients, in VASP, 2 runs (174 to 175 atoms): 403 to 475 s each on 16 vCPUs (AMD EPYC).", "LAK ground state, with core levels and field gradients, in VASP (175 atoms): 732 s on 16 vCPUs (AMD EPYC).", "HSE06 ground state, with core levels and field gradients, in VASP (175 atoms): 3,036 s on 16 vCPUs (Intel Xeon)."]}